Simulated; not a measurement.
{"step": "Ni(PF3)4* → Ni(PF3)3* + PF3*", "face": "NiSi(111)", "about": "Part of a network of reactions for the thermal atomic layer deposition of NiSi on itself. The slab was cut from the crystal at rev-vdW-DF2's lattice (a = 5.156, b = 3.364, c = 5.600 Å), and is 8.2 Å thick, with its lowest 57% of atoms held and Ni and Si outermost. In rev-vdW-DF2 it had the lowest surface energy, by only 1 to 3%, of 39 endings of 9 low-index faces that aren't polar, each in its smallest cell, at chemical potentials midway between those of the film's equilibria with its two neighbouring solids. In rev-vdW-DF2's tests of this slab with Cl, CO and an adatom, a finer k-mesh than the energies' moved an energy of adsorption by up to 0.01 eV (0.8%), a wider cell (where the site was the same) by 0.009 eV (0.7%), and more held layers by 0.03 eV (2.3%), where the percentages are of those energies' mean size.", "method": "Plane-wave PAW DFT in our DFT code. rev-vdW-DF2 made the structures and vibrations, from starts that learned potentials proposed, and r²SCAN+rVV10, optB88-vdW and RPBE are single points on those structures. optB88-vdW is close kin to rev-vdW-DF2, so their agreement shows little, and RPBE has no dispersion, so it binds large fragments too weakly. A star marks what is adsorbed. Each fragment is alone in its cell on a clean face, where a film that grows is crowded and rough. Energies are electronic, with no zero-point energy unless they say so. The slab is Ni56Si64, with its lowest 68 atoms held, in a cell of 1.54 nm² by 27.5 Å, with a dipole correction. Its k-mesh is 2×2 shifted for structures and 3×3 shifted for energies, which are extrapolated from a Gaussian smearing of 0.2 eV. Each energy had a search for lower electronic states. rev-vdW-DF2's also tested for a magnet, and the other methods have spin only where it found one. Wavenumbers are with the slab held still, so by the reduced mass the stretch of a bond to one of its atoms is too low, by up to about half where that atom is much the lighter. Reactants and products are each at their lowest found, and apart, from runs that aren't among those timed here. For a metal complex that any cycle doses, a whole silane, H2, O2, O3 and N2O, that is only among the forms in which it lands from the gas. Free molecules and solids were relaxed in rev-vdW-DF2 too, in cells and meshes of their own, and each method has one cutoff for them and the slab. Atoms count as bonded within 1.22 times the sum of their covalent radii plus 0.1 Å, and hollows of different stacking aren't told apart.", "search": "The learned potential PET-MAD began 18 scans and 40 guesses with the bonds half made, and refined the lowest, which it also tried at 24 other places. Another learned potential climbed from 32 copies of the lowest tops. DFT tried 4 of the lowest paths, and a lower one may exist. Moves between sites and conformers are taken to be faster than the step. One calculator jumped between all these structures, which is the likely cause of any warning on its trajectory's energy.", "known_errors": ["Against 15 barriers of small molecules on Ru, Rh, Ir and NiAl, derived from measurements (three are those of functionals that match molecular beams, one of them RPBE), the mean absolute error was 0.41 eV (46% of the mean size) in rev-vdW-DF2, 0.50 (55%) in r²SCAN+rVV10, 0.35 (39%) in optB88-vdW and 0.16 (18%) in RPBE. On average rev-vdW-DF2 put the 7 from the gas 0.56 eV (77%) too low, the 5 splittings on the surface 0.29 eV (31%) too low and the 3 recombinations 0.28 eV (22%) too high. In rev-vdW-DF2, 29 differences between them of over 0.2 eV (0.87 on average) were 58% off, and 86% had the right sign. So rev-vdW-DF2 missed our pass mark (0.2 eV and 25%, with differences under 50% off and 85% right in sign). RPBE met it. Trends between faces are barely tested. No measured case had a halogen, a precursor or a large ligand, or was on Mo or a silicide.", "In all 26 whole reactions that were checked against tabulated enthalpies (of metal halides, carbonyls and RuO₄), all four methods put the way from the gaseous precursor to the film too far uphill, by a mean 1.6 to 1.9 eV a molecule (47% to 57% of the mean size). Their spread doesn't show this error, and how it's shared among the steps is unknown.", "A random 162 steps were searched again on PET-MAD alone, about three times as hard and from another seed. In rev-vdW-DF2 its top was over 0.1 eV lower (about 14% of a typical barrier) in 24, and that much higher in 11. Only 10 of the lower ones were converged saddles that lead to the products, and those were at most 0.5 eV lower.", "As a test of the program alone, VASP made r²SCAN+rVV10 single points on the same structures for 1099 steps of smaller fragments without spin. Its barriers differed from our DFT code's by a mean 0.004 eV (0.6% of their mean size), and by at most 0.03."], "outcome": "The top is a saddle that was converged on DFT's forces, with a negative curvature along its mode. DFT relaxations from its two sides gave the structures before and after it. Those could stop at 0.05 eV/Å, so either may be a shelf and no true minimum.", "top_above_the_reactants_eV": {"rev-vdW-DF2": 0.93, "r²SCAN+rVV10": 0.93, "optB88-vdW": 0.91, "RPBE": 1.56, "range": "0.65 eV, 60% of their mean size (0.02 eV without RPBE)"}, "top_above_the_free_molecule_eV": {"rev-vdW-DF2": 0.4, "r²SCAN+rVV10": 0.3, "optB88-vdW": 0.18, "RPBE": 1.81, "range": "1.63 eV, 242% of their mean size (0.22 eV without RPBE)", "signs": "agree"}, "reaction_energy_eV": {"rev-vdW-DF2": -1.17, "r²SCAN+rVV10": -1.38, "optB88-vdW": -1.05, "RPBE": -0.45, "range": "0.93 eV, 92% of their mean size (0.33 eV without RPBE)", "signs": "agree"}, "rates": {"about": "By transition-state theory, at kT/h over the highest in free energy of the top and the two sides, with no tunnelling, diffusion or count of equivalent paths. Where two fragments meet, a constant is per site, and is to be multiplied by both coverages. The adsorbate's atoms vibrate harmonically on a rigid slab, with imaginary modes and those under 50 cm⁻¹ raised to that, which understates the entropy of what is loosely bound.", "°C": [200, 300, 400], "forward": {"rev-vdW-DF2_zero_point_change_to_the_top_eV": -0.03, "rev-vdW-DF2_prefactor_over_the_top_at_300_°C_per_s": "2.3e+11", "log10_rate_constant_per_s": {"rev-vdW-DF2": [1.8, 3.5, 4.6], "r²SCAN+rVV10": [1.8, 3.5, 4.7], "optB88-vdW": [1.9, 3.6, 4.8], "RPBE": [-5.0, -2.1, -0.1], "range": [6.9, 5.7, 4.9], "range_without_RPBE": [0.1, 0.1, 0.2]}}, "backward": {"rev-vdW-DF2_zero_point_change_to_the_top_eV": -0.02, "rev-vdW-DF2_prefactor_over_the_top_at_300_°C_per_s": "6.9e+11", "log10_rate_constant_per_s": {"rev-vdW-DF2": [-10.3, -6.4, -3.7], "r²SCAN+rVV10": [-12.6, -8.3, -5.3], "optB88-vdW": [-8.9, -5.3, -2.7], "RPBE": [-9.4, -5.7, -3.1], "range": [3.7, 3.0, 2.6], "range_without_RPBE": [3.7, 3.0, 2.6]}}, "from_the_gas": {"about": "Of an ideal gas that is trapped at every collision, and then either leaves or takes this step, on 15 sites a nm².", "collisions_per_site_and_s_at_10_Pa": [4000.0, 3600.0, 3300.0], "log10_chance_per_collision": {"rev-vdW-DF2": [-10.2, -9.3, -8.6], "r²SCAN+rVV10": [-9.1, -8.4, -7.9], "optB88-vdW": [-7.9, -7.4, -7.0], "RPBE": [-25.3, -21.8, -19.3], "range": [17.4, 14.4, 12.3], "range_without_RPBE": [2.3, 1.9, 1.6]}}}, "in_rev-vdW-DF2": {"apart": {"Ni(PF3)4*": "no bond to the slab", "Ni(PF3)3*": "Ni to 1 Ni and 1 Si", "PF3*": "P to 1 Ni"}, "along_the_path": {"before": {"eV_against_the_top_on_the_structures_mesh": -0.87, "parting_Ni1–P3_Å": 2.1, "bonded": "no bond to the slab"}, "top": {"eV_against_the_top_on_the_structures_mesh": 0.0, "parting_Ni1–P3_Å": 2.29, "bonded": "P to 1 Si"}, "after": {"eV_against_the_top_on_the_structures_mesh": -1.89, "parting_Ni1–P3_Å": 6.36, "bonded": "Ni to 1 Ni and 1 Si; P to 2 Si"}}, "at_the_top": {"bonds_to_the_slab_Å": {"P3–Si(s)": [2.78]}, "own_bonds_Å": {"Ni1–P3": 2.29, "F2–P3": 1.6, "P3–F4": 1.6, "P3–F5": 1.64, "Ni1–P7": 2.12, "F6–P7": 1.58, "P7–F8": 1.57, "P7–F9": 1.57, "Ni1–P11": 2.13, "F10–P11": 1.58, "P11–F12": 1.58, "P11–F13": 1.57, "Ni1–P15": 2.13, "F14–P15": 1.6, "P15–F16": 1.59, "P15–F17": 1.58}, "bader_charge_e": -0.22, "bader_charges_e": {"Ni1": 0.11, "F2": -0.81, "P3": 2.14, "F4": -0.81, "F5": -0.79, "F6": -0.79, "P7": 2.4, "F8": -0.78, "F9": -0.79, "F10": -0.8, "P11": 2.39, "F12": -0.79, "F13": -0.78, "F14": -0.79, "P15": 2.28, "F16": -0.81, "F17": -0.81}, "work_function_eV": {"clean": 4.92, "with_it": 5.17}, "largest_move_of_a_slab_atom_Å": 0.12, "wavenumbers_cm-1": "39i 13 16 22 24 28 30 47 63 75 83 86 87 91 103 140 147 158 164 189 192 194 198 203 264 276 284 296 326 340 344 351 352 373 398 469 471 474 489 662 737 760 780 780 800 814 833 839 842 843 866", "structure_Å": "Ni1 0.00 0.00 3.06; F2 -2.49 -2.36 2.47; P3 -2.08 -0.82 2.58; F4 -3.43 -0.07 2.17; F5 -2.52 -0.78 4.15; F6 1.90 -2.03 4.63; P7 0.40 -1.57 4.43; F8 0.04 -1.33 5.94; F9 -0.25 -3.00 4.26; F10 -0.02 3.15 3.62; P11 -0.80 1.80 3.87; F12 -2.25 2.31 3.52; F13 -0.90 1.89 5.44; F14 2.43 1.13 4.40; P15 2.02 0.69 2.92; F16 2.46 2.04 2.24; F17 3.31 -0.19 2.68; Si(s) -1.71 -1.16 -0.16"}}, "notes": ["Ni(PF3)4* is taken as it lands from the gas, with no full bond from its Ni to the slab. A form with one may be much lower, and may be the one in which it lands on another face.", "Whatever has over nine atoms other than H is in a wider cell than the rest. Each energy is taken against its own cell's clean slab.", "In RPBE the reactant lies above the free molecule at this structure, so that method's rates here mean little."], "run_times": ["a search for a fragment's poses with the learned potential PET-MAD (137 atoms): 1,362 s on 16 vCPUs (AMD EPYC).", "a search for a step's saddles with the learned potential PET-MAD (137 atoms): 3,305 s on 16 vCPUs (AMD EPYC).", "rev-vdW-DF2 search for a saddle and its ends in our DFT code, with the learned potential PET-MAD choosing the steps, 2 runs (137 atoms): 2,512 to 4,253 s each on 16 vCPUs (AMD EPYC).", "rev-vdW-DF2 relaxation of a slab in our DFT code (120 atoms): 55 s on 16 vCPUs (AMD EPYC).", "rev-vdW-DF2 single point on a slab in our DFT code, with a search for lower electronic states, 3 runs (120 to 137 atoms): 36 to 990 s each on 16 vCPUs (AMD EPYC).", "r²SCAN+rVV10 single point on a slab in our DFT code, with a search for lower electronic states, 2 runs (120 to 137 atoms): 214 to 528 s each on 16 vCPUs (AMD EPYC).", "optB88-vdW single point on a slab in our DFT code, with a search for lower electronic states, 2 runs (120 to 137 atoms): 69 to 102 s each on 16 vCPUs (AMD EPYC).", "RPBE single point on a slab in our DFT code, with a search for lower electronic states, 2 runs (120 to 137 atoms): 54 to 98 s each on 16 vCPUs (AMD EPYC).", "searches for saddles and their ends with a learned potential, and not DFT (137 atoms): 48 s on one shared H100.", "rev-vdW-DF2 force constants of an adsorbate by finite differences in our DFT code, 3 runs (137 atoms): 1,056 to 1,122 s each on 16 vCPUs (AMD EPYC)."]}